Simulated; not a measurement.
{"reaction": "ZrF4(C2H4) → ZrF4 + C2H4", "what": "Loss of C2H4 from (ethylene)tetrafluorozirconium as a neutral molecule, in the gas", "ligands": {"C2H4": "ethylene"}, "about": "Each species is calculated as one uncharged molecule in vacuum, in its lowest form found, whatever its form in a real solid, liquid or vapour. Molecules are chosen to fill series, and some have never been made.", "series": ["Loss of C2H4 from MF4(C2H4) as a neutral molecule, in the gas", "Loss of L from ZrF4L as a neutral molecule, in the gas", "Loss of C2H4 from Zr(C2H4)Z4 as a neutral molecule, in the gas"], "method": {"program": "The DFT code, in Gaussian basis sets, with all electrons and scalar relativity (X2C).", "structures": "Shapes, conformers and spins were searched with the learned potential OrbMol-v2. The lowest few of each spin were then relaxed in PBE0-D3(BJ), which also gave the harmonic vibrations. That used x2c-TZVPPall on C and H, and the energies' basis on other atoms.", "energies": "Single points on those structures, each with a search for lower electronic states, in x2c-TZVPPall (quadruple zeta from K on) with added diffuse functions, and with no counterpoise correction. Open shells are unrestricted, and so is a singlet where that lowers it. Each species has the spin that is lowest in ωB97M-V, which is the main method. ωB97M(2) is a double hybrid.", "CCSD(T)": "On restricted Hartree–Fock orbitals, in x2c-TZVPPall, plus MP2's change on going to x2c-QZVPPall with added diffuse functions. Hf to Hg instead have cc-pwCVTZ-PP and cc-pwCVQZ-PP, with core potentials. The valence is correlated, with any shells just under it, and the rest is frozen. It isn't extrapolated to a complete basis.", "thermal_terms": "An ideal gas at 1 bar, of rigid rotors with PBE0-D3(BJ)'s unscaled harmonic vibrations. The entropy of modes under about 100 cm⁻¹ is damped by Grimme's formula. Only one conformer counts, so entropies and free energies of floppy molecules are rough. All the methods share these terms, and the spin–orbit shift.", "charges_and_bond_orders": "Intrinsic charges and spin populations come from the DFT code's own form of intrinsic atomic orbitals, and bond orders are Wiberg–Mayer indices in similar orbitals.", "spin_orbit_coupling": "Its shift is that of self-consistent two-component PBE0, in a triple-zeta basis with spin–orbit core potentials on heavy atoms. A light degenerate radical has its first-order lowering instead, and a free F, Cl or Br atom has its hydride's shift plus that lowering (an atom's from the DFT code's built-in PBE atom)."}, "check_against_measurements": "This reaction counts as unchecked, as the check had too few cases like it. On 25 measured binding enthalpies of neutral ligands (mostly CO on transition metals, and amines and ethers on group 13), ωB97M-V is off by a mean of 13 kJ/mol (12%), and misses the marks that were set beforehand.", "check_of_the_search": "Of 139 random reactions that were searched again, with 2.5 times the effort and other random starts, 0 of 263 species and 2 of 32 saddles came out over 4 kJ/mol lower. The largest fall in a barrier was 41 kJ/mol (13%). The reaction enthalpies moved by a mean of 0.1 kJ/mol (0.04%). That leaves out 1 whose repeat hadn't ended.", "products_less_reactants": {"enthalpy_at_298_K_kJ_per_mol": {"ωB97M-V": 30.9, "PBE0-D3(BJ)": 28.1, "r²SCAN-D4": 30.8, "ωB97M(2)": 30.3, "CCSD(T)": 30.3}, "agreement": "The 5 values agree on its sign. They span 3 kJ/mol, or 9% of ωB97M-V's.", "its_parts_kJ_per_mol": {"ωB97M-V electronic energy": 36.8, "spin–orbit shift": 0.0, "PBE0-D3(BJ) zero-point energy": -5.3, "heating to 298 K": -0.6}, "PBE0-D3(BJ)_entropy_at_298_K_J_per_mol_K": 117, "ωB97M-V_Gibbs_energy_at_1_bar_kJ_per_mol": {"298 K": -4, "500 K": -30, "700 K": -54}, "D3(BJ)_dispersion's_part_of_PBE0's_value_kJ_per_mol": 9.9}, "the_broken_bond_in_PBE0-D3(BJ)": {"ligand": "C2H4", "binds": "by 2 of its 2 possible donor atoms", "distances_Å": {"Zr–C": [3.041, 3.044]}, "sum_of_those_bonds'_orders": 0.16, "ligand's_intrinsic_charge_e": 0.07, "ligand's_Bader_charge_e": 0.06, "electronic_energy_to_part_the_unrelaxed_fragments_kJ_per_mol": 47, "their_relaxation_afterwards_kJ_per_mol": {"the rest": -12, "the ligand": 0}}, "ceilings_on_the_rate": {"method": "A rough ceiling, as no path was searched: the equilibrium constant, times the rate at which the two products would rejoin if every collision of hard spheres 5 Å across did so, and at most kT/h. A barrier to rejoining, a change of spin or the need to line up makes the real rate lower, perhaps by powers of ten. It's the forward rate alone, in the high-pressure limit, so a small molecule at a reactor's pressure can be far slower, and a surface far faster. The rates aren't checked against measurements, and an error of 10 kJ/mol changes one 8-fold at 300 °C. The methods share their entropies, whose error can be tenfold too, and isn't in the spread.", "200 °C": {"log10_of_the_rate_per_s": {"ωB97M-V": 12.8, "PBE0-D3(BJ)": 13.0, "r²SCAN-D4": 12.8, "ωB97M(2)": 12.8, "CCSD(T)": 12.8}, "spread_across_methods_in_powers_of_ten": 0.2, "at the cap that kT/h sets": ["PBE0-D3(BJ)"], "in_ωB97M-V": {"set_by": "the products' parting", "ΔH_kJ_per_mol": 28, "log10_of_the_prefactor_of_exp(−ΔH/RT)_per_s": 15.9}}, "300 °C": "In every method it's at the cap that kT/h sets, 10^13.1 per s, so the energies don't limit it.", "400 °C": "In every method it's at the cap that kT/h sets, 10^13.1 per s, so the energies don't limit it."}, "species": [{"species": "ZrF4(C2H4)", "name": "(ethylene)tetrafluorozirconium", "formula": "C2H4F4Zr", "spin": "singlet", "starts_relaxed": {"by the learned potential": 40, "by DFT, until clearly higher": 2}, "in_PBE0-D3(BJ)": {"bonds_to_the_centre": [{"ligand": "F", "count": 1, "distances_Å": {"Zr–F": 1.891}, "bond_order": 0.87, "relaxed_force_constant_N_per_m": 406, "ligand's_intrinsic_charge_e": -0.48}, {"ligand": "F", "count": 3, "distances_Å": {"Zr–F": 1.903}, "bond_order": 0.81, "relaxed_force_constant_N_per_m": 380, "ligand's_intrinsic_charge_e": -0.51}, {"ligand": "C2H4", "count": 1, "binds": "by 2 of its 2 possible donor atoms", "distances_Å": {"Zr–C": [3.041, 3.044]}, "sum_of_those_bonds'_orders": 0.16, "ligand's_intrinsic_charge_e": 0.07}], "angles_degrees": {"C2H4–Zr–F": [75, 79, 177], "F–Zr–F": [102, 115, 116]}, "centre's_charge_e": {"intrinsic": 1.94, "Bader": 2.77}, "dipole_moment_D": 2.8, "highest_filled_level_eV": -9.18, "orbital_gap_eV": 7.68, "zero_point_energy_kJ_per_mol": 160.8, "entropy_at_298_K_J_per_mol_K": 424, "strongest_harmonic_infrared_bands_[cm⁻¹,km/mol]": [[195, 68], [642, 82], [661, 385], [670, 161], [1028, 118]], "atoms_Å": "Zr 0.000 0.000 0.000; F 1.623 0.145 -0.959; F -0.641 -1.711 -0.534; F -1.001 1.476 -0.664; F 0.592 0.140 1.806; C -2.536 0.450 1.617; C -2.388 -0.870 1.675; H -3.210 0.918 0.910; H -2.000 1.108 2.293; H -2.935 -1.534 1.017; H -1.727 -1.332 2.400"}}, {"species": "ZrF4", "name": "zirconium tetrafluoride", "formula": "F4Zr", "spin": "singlet", "starts_relaxed": {"by the learned potential": 16, "by DFT, until clearly higher": 3}, "in_PBE0-D3(BJ)": {"bonds_to_the_centre": [{"ligand": "F", "count": 4, "distances_Å": {"Zr–F": 1.891}, "bond_order": 0.84, "relaxed_force_constant_N_per_m": 410, "ligand's_intrinsic_charge_e": -0.49}], "angles_degrees": {"F–Zr–F": [109, 110]}, "centre's_charge_e": {"intrinsic": 1.98, "Bader": 2.78}, "dipole_moment_D": 0.0, "highest_filled_level_eV": -12.21, "orbital_gap_eV": 11.0, "zero_point_energy_kJ_per_mol": 21.3, "entropy_at_298_K_J_per_mol_K": 322, "strongest_harmonic_infrared_bands_[cm⁻¹,km/mol]": [[173, 78], [680, 639]], "atoms_Å": "Zr 0.000 0.000 0.000; F -0.240 1.356 -1.296; F 0.973 0.693 1.466; F 0.957 -1.440 -0.766; F -1.689 -0.608 0.596"}}, {"species": "C2H4", "name": "ethylene", "formula": "C2H4", "smiles": "C=C", "spin": "singlet"}], "run_times": ["search over shapes, conformers and spins, with the learned potential OrbMol-v2, 3 runs (5 to 11 atoms): 14 to 61 s each on 4 vCPUs (AMD EPYC).", "PBE0-D3(BJ) relaxations and vibrations, in the DFT code, 3 runs (5 to 11 atoms): 10 to 250 s each on 4 vCPUs (AMD EPYC).", "single points in four functionals, with PBE0's charges and bond orders, in the DFT code, 3 runs (5 to 11 atoms): 17 to 118 s each on 4 vCPUs (AMD EPYC).", "PBE0 single points without and with spin–orbit coupling, in the DFT code, 3 runs (5 to 11 atoms): 3 to 12 s each on 4 vCPUs (AMD EPYC).", "CCSD(T) in a triple-zeta basis, and MP2 in a quadruple-zeta one, in the DFT code (11 atoms): 99 s on 16 vCPUs (AMD EPYC).", "CCSD(T) in a triple-zeta basis, and MP2 in a quadruple-zeta one, in the DFT code (5 atoms): 29 s on 8 vCPUs (AMD EPYC).", "CCSD(T) in a triple-zeta basis, and MP2 in a quadruple-zeta one, in the DFT code (6 atoms): 5 s on 4 vCPUs (AMD EPYC).", "PBE0-D3(BJ) single points of the two unrelaxed fragments, in the DFT code (5 atoms): 8 s on 4 vCPUs (AMD EPYC)."]}